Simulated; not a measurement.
{"formula": "CsK2LaBr6", "space_group": "R3", "property": "orbital make-up of the electronic states", "method": {"name": "r²SCAN+rVV10, with Löwdin's projections of the states", "program": "our DFT code", "known_error": "In our tests on 61 crystals, our DFT code and VASP agreed within 0.05 eV on a centre and 1 point on a share nine times in ten, but another choice of orbitals often changes a share by 10 to 60% of itself, and typically moves a centre by 0.1 eV, or by 0.3 for an early metal's d and 0.7 for a metal's p."}, "notes": ["Our DFT code projects the states on free atoms' orbitals, made orthogonal by Löwdin's method, and our own script averages over energy, so counts and shares are approximate.", "A shell's centre is the mean energy of the middle 80% of its filled states, over all its element's atoms, and its marks are the means around their 10% and 90% points. Its count includes its share of the bonds, so a formally empty shell has one too.", "Energies are from the valence-band top, and states are counted down to −12 eV, or −17 for Cs 5p, K 3p, La 5d and Br 4p. A shell may have gaps between its marks, so its centre is a mean and needn't be a level. Weight in a distant band can pull a mark far out, and the centre too.", "The shares of the highest filled and the lowest empty state are means over any states that are degenerate with them. Those within 0.3 eV can differ, since a flatter band nearby can outweigh that state.", "The rest of the states lies in shells that aren't named, such as most elements' outer s, or in no orbital, as between the atoms. Most metals' empty p shells aren't projected on, so their neighbours' counts and shares take in part of that weight.", "The empty d shell of Cs isn't projected on, so the other atoms' shares take in part of that weight.", "The d shell of La is wide enough to take in part of the neighbours' states, so its weight in the filled states can be too high.", "The f shell of La is empty in the free atom, so its count is mixed in from other states, and its weight in the filled states depends much on the projection.", "r²SCAN puts the empty f levels of La too low, so their share of the lowest empty states can be too high.", "These states are calculated without spin–orbit coupling, which would split Br 4p and Cs 5p.", "The remaining notes are on the crystal's structure and ground state.", "The gap of a halide in r²SCAN+rVV10 is typically 25 to 35% too narrow, by our tests."], "values": {"filled_shells": {"Cs 5p": {"electrons_per_atom": 6.0, "centre_eV": -6.25, "lower_mark_eV": -6.3, "upper_mark_eV": -6.2}, "K 3p": {"electrons_per_atom": 6.0, "centre_eV": -11.46, "lower_mark_eV": -11.7, "upper_mark_eV": -11.3}, "La 5d": {"electrons_per_atom": 1.6, "centre_eV": null, "lower_mark_eV": null, "upper_mark_eV": -0.9}, "La 4f": {"electrons_per_atom": 0.2, "centre_eV": -0.41, "lower_mark_eV": -0.8, "upper_mark_eV": -0.1}, "Br 4p": {"electrons_per_atom": 5.6, "centre_eV": -0.68, "lower_mark_eV": -1.4, "upper_mark_eV": -0.1}}, "shares_within_0.3_eV_of_the_valence_band_top_percent": {"Br 4p": 97, "La 4f": 1, "the rest": 2}, "shares_within_0.3_eV_of_the_conduction_band_bottom_percent": {"La 4f": 97, "Br 4p": 1, "the rest": 1}, "shares_of_the_highest_filled_state_percent": {"Br 4p": 98, "the rest": 2}, "shares_of_the_lowest_empty_state_percent": {"La 4f": 99, "the rest": 1}}, "structure": {"cell": {"a": 8.214, "c": 21.288}, "sites": [["Cs", "3a", 0, 0, 0], ["K", "3a", 0, 0, 0.2069], ["K", "3a", 0, 0, 0.7278], ["La", "3a", 0, 0, 0.524], ["Br", "9b", 0.0396, 0.3473, 0.1187], ["Br", "9b", 0.0871, 0.7157, 0.2806]], "relaxed_in": "r²SCAN+rVV10", "starting_structure": "a calculated one from the Alexandria database"}, "ground_state": {"method": "r²SCAN+rVV10", "program": "our DFT code", "energy_above_hull_meV_per_atom": 72, "magnetic_order": "none"}, "notes_on_the_results": {"notes": ["Part of La 5d lies far down, among the s bands, which pull its lower mark down to −12.3 eV, and can pull its centre too, which comes out at −2.24 eV, so neither is given as a value.", "The highest energy at which Cs 5p holds most of the states is −6.20 eV, and the next band begins 4.60 eV above that. The highest energy at which K 3p holds most of the states is −11.30 eV, and the next band begins 5.00 eV above that."]}, "run_times": {"this_property": ["Our DFT code, r²SCAN+rVV10 single point with density of states (10 atoms, 4×4×4 k-mesh, 9×9×9 k-mesh for the density of states): 90 s on 16 vCPUs (Intel Xeon)."]}}